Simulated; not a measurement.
{"formula": "Bi2Te3", "space_group": "R-3c", "property": "effective masses", "method": {"name": "r²SCAN+rVV10 without spin–orbit coupling or phonons, as the bare bands' conductivity masses, averaged over each edge's carriers at 300 K", "program": "The DFT code and BoltzTraP2 26.3.1", "known_error": "In our tests on two lead chalcogenides, of whose gaps spin–orbit coupling takes much, masses without it were about four times the measured ones or more."}, "notes": ["A carrier's mass is the harmonic mean over directions.", "The distance to the next band is the least at one k-point, among the states within 0.1 eV of the edge.", "Coordinates of k are in the reciprocal axes of the conventional cell.", "The remaining notes are on the crystal's structure and ground state.", "The ground state's two gaps alone don't show whether spin–orbit coupling has inverted the bands.", "Without spin–orbit coupling, the gap in r²SCAN+rVV10 of a compound of Pb, Bi or Po can be far wider than the real one, as it is in PbTe and Bi₂Te₃.", "With spin–orbit coupling a gap in r²SCAN+rVV10 is usually too narrow, unless the bands are inverted, so it needn't be nearer the real one than the gap without."], "caution": "Some of these results are doubtful; see the notes after them.", "values": {"electron_mass_mₑ": 0.18, "electron_masses_by_direction_mₑ": {"in the ab plane": 0.19, "along c": 0.17}, "electron_density_of_states_mass_mₑ": 0.87, "effective_density_of_conduction_states_at_300_K_per_cm3": 2e+19, "conduction_bottom_at": "near k = (0, 0.32, 0.83)", "distance_to_the_next_conduction_band_eV": 0.25, "hole_mass_mₑ": 0.75, "hole_masses_by_direction_mₑ": {"in the ab plane": 1.4, "along c": 0.4}, "hole_density_of_states_mass_mₑ": 1.2, "effective_density_of_valence_states_at_300_K_per_cm3": 3.3e+19, "valence_top_at": "Γ", "distance_to_the_next_valence_band_eV": 0.07}, "measured": ["Measured on Bi2Te3 (tetradymite, R-3m): electron mass 0.58 m_e (density-of-states).", "Measured on Bi2Te3 (R-3m): electron mass 0.06 m_e (in the basal plane, cyclotron mass, B parallel to c).", "Measured on Bi2Te3 (rhombohedral tetradymite, R-3m): electron mass 0.25 m_e (single crystal, in the basal plane, 300 K, time-resolved ARPES).", "Measured on Bi2Te3 (R-3m): hole mass 0.21 m_e (300 K).", "Measured on Bi2Te3 (rhombohedral, quintuple-layer structure, R-3m): hole mass 0.08 m_e (in the basal plane, cyclotron resonance).", "Measured on Bi2Te3 (R-3m): hole mass 0.2 m_e (300 K).", "Measured on Bi2Te3 (R-3m): hole mass 0.09 m_e (in the basal plane, cyclotron mass, B parallel to c)."], "structure": {"cell": {"a": 7.856, "c": 21.165}, "sites": [["Bi", "12c", 0, 0, 0.1538], ["Te", "18e", 0.3039, 0, 0.25]], "relaxed_in": "r²SCAN+rVV10", "starting_structure": "a calculated one from the Alexandria database"}, "ground_state": {"method": "r²SCAN+rVV10", "program": "dft", "energy_above_hull_meV_per_atom": 110, "magnetic_order": "none"}, "notes_on_the_results": {"notes": ["Spin–orbit coupling, which is left out, takes much of HSE06's gap, so the real masses may be far from these, and even several times lighter.", "Spin–orbit coupling may invert these bands, which would make these masses false.", "With spin–orbit coupling the valence top is at a point near k = (0, 0, 0.62), so the holes' masses may differ from these.", "The remaining notes are on the crystal's structure and ground state.", "The crystal lies 110 meV per atom above another structure of this formula, a measured one (COD 9012064) in space group R-3m."]}, "run_times": {"this_property": ["r²SCAN+rVV10 single point with band energies (10 atoms, 4×4×4 k-mesh, bands at 24 k-points): 14 s on 4 vCPUs (AMD EPYC).", "r²SCAN+rVV10 single point with band energies, 5 runs (10 atoms, 4×4×4 k-mesh): from 11 s (bands at 147 k-points) to 24 s (bands at 320 k-points) on 16 vCPUs (AMD EPYC), summing to 83 s.", "BoltzTraP2, band interpolation and Boltzmann transport (10 atoms, 5 bands, 646 irreducible k-points): 23 s on 4 vCPUs (AMD EPYC).", "Together these used 25 vCPU-minutes."]}}